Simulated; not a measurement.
{"formula": "MnCo5Ga2", "space_group": "I4/mmm", "property": "magnetic ground state among collinear orders", "method": {"name": "r²SCAN", "program": "dft", "known_error": "On metals of V to Ni other than oxides and halides in our tests, it told rightly whether a magnet has a net moment or is an antiferromagnet in 82 of 96, made strong magnets' net moments 14% too large on average, and gave moments to 13 of 22 that have no magnetic order. Its competing phases and elements may have used one too. Put on one zero, their energies agreed within 0.13 meV per atom in nine of ten, but about one magnetic run in fifty ended in another state."}, "notes": ["The moments are spins alone, and a site's is that within a sphere whose radius is about 0.4 of its atom's shortest bond.", "A label such as Co1 counts that element's sites, in the structure's order.", "The polarisation is averaged over about 0.1 eV.", "Moments that are too large can reverse the polarisation's sign, as they do in iron.", "r²SCAN puts the magnetic metals Cr, Fe and Co too low in energy beside many of their compounds, so one that has been made can seem unstable, most of all where that element is among its competing phases.", "In our tests r²SCAN made most magnetic metals' net moments too large, a few by over half. A weak moment can be several times too large, and even a large one may not be real."], "caution": "Some of these results are doubtful; see the notes after them.", "values": {"magnetic_order": "ferromagnetic", "kind_of_order_is_decided_in_this_method": true, "net_moment_μB_per_formula_unit": 10.46, "magnetisation_T": 1.31, "site_moments_μB": {"Mn": 3.26, "Co1": 2.26, "Co2": 1.4, "Ga": -0.06}, "spin_polarisation_at_fermi_level_percent": 41, "list_of_orders": [{"order": "parallel spins", "energy_meV_per_magnetic_atom": 0}, {"order": "spins opposed in none of the Co2–Mn pairs at 2.45 Å, none of the Co2–Co2 pairs at 2.73 Å and all at 2.90 Å", "energy_meV_per_magnetic_atom": 7.3}, {"order": "spins opposed in half of the Co2–Mn pairs at 2.45 Å, none of the Co2–Co2 pairs at 2.73 Å and none at 2.90 Å", "energy_meV_per_magnetic_atom": 184}, {"order": "Co opposed to Mn (spins opposed in all of the Co2–Mn pairs at 2.45 Å, none of the Co2–Co2 pairs at 2.73 Å and none at 2.90 Å)", "energy_meV_per_magnetic_atom": 217}]}, "structure": {"cell": {"a": 4.063, "c": 11.256}, "sites": [["Mn", "2a", 0, 0, 0], ["Co", "2b", 0, 0, 0.5], ["Co", "8g", 0, 0.5, 0.1212], ["Ga", "4e", 0, 0, 0.2492]], "relaxed_in": "r²SCAN", "starting_structure": "a calculated one from the Alexandria database"}, "ground_state": {"method": "r²SCAN", "program": "dft", "energy_above_hull_meV_per_atom": 28}, "notes_on_the_results": {"notes": ["By their coarse meshes of k-points, the list's energies can be several meV off.", "This is the lowest state found from 17 collinear starts. The list's distances and energies, per Mn or Co atom, are from rougher runs with fewer k-points, on the structure relaxed from parallel spins. With the two compared states relaxed and with the full k-points, the best other state lies 4.8 meV per Mn or Co atom higher. The list leaves out further states, from +188 up."]}}